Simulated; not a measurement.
{"formula": "Ba3SrSn2", "space_group": "Ibam", "property": "Seebeck coefficient against doping and temperature", "of": {"carriers": "electrons"}, "method": {"name": "Boltzmann equation at a constant relaxation time, on r²SCAN's bands with spin–orbit coupling", "program": "The DFT code and BoltzTraP2 26.3.1", "known_error": "In our tests on six undoped semimetals at 300 K, it had the wrong sign in four, and missed the measured coefficients by 9 to 177 μV/K. In later tests with the DFT code on ScAs and WSi₂, whose bands overlap by over 1 eV, it had the right signs, and missed their small coefficients by up to 7 μV/K. In our tests on 18 doped crystals with gaps under 1 eV in r²SCAN, it missed 76 measured coefficients by 24 μV/K in the median, and nine in ten by under 100. Our checks add no k-points between the lines that a note describes, so a value can occasionally be off by several times what they show, above all where many bands cross near an edge, as in a supercell."}, "notes": ["The undoped values hang on the gap, and the coefficient above all on the assumption that electrons and holes have the same relaxation time.", "Each mass is that of one parabolic band with as many electrons and the same conductivity or Seebeck coefficient. Those are of the electrons alone, and count the undoped crystal's own among them.", "The values without an axis are for grains of all orientations side by side.", "While one sign of carrier conducts, the coefficient depends on how the relaxation time changes with energy, and not on its length. The second set of values has scattering in proportion to the density of states, which in doped crystals missed measurements by more, nearly always falling short, and sometimes had the wrong sign.", "The highest power factor is sought among the dopings of 10¹⁷ to 10²¹ per cm³ that give the coefficient the carriers' own sign, and leave the Fermi level within 0.5 eV of the gap.", "Doping only moves the Fermi level in the static crystal's bands, which is crude at 10²¹ per cm³. Phonon drag and polarons are left out, and whether the crystal can be so doped or so heated isn't calculated.", "The remaining notes are on the crystal's structure and ground state.", "The ground state's two gaps alone don't show whether spin–orbit coupling has inverted the bands."], "caution": "Some of these results are doubtful; see the notes after them.", "values": {"net_doping_per_cm3": [1e+18, 1e+19, 1e+20, 1e+21], "seebeck_coefficient_microvolt_per_K": {"300 K": [-283, -153, -134, -74], "600 K": [-54, -228, -231, -110], "900 K": [5, -39, -232, -137]}, "seebeck_coefficient_with_scattering_by_density_of_states_microvolt_per_K": {"300 K": [-213, -65, 52, -20], "600 K": [-55, -114, -34, 32], "900 K": [1, -12, -61, 21]}, "seebeck_coefficient_by_axis_microvolt_per_K": {"a": {"300 K": [-275, -136, -77, -56], "600 K": [5, -158, -170, -93], "900 K": [88, 54, -159, -124]}, "b": {"300 K": [-397, -325, -269, -87], "600 K": [-312, -430, -322, -120], "900 K": [-257, -288, -323, -143]}, "c": {"300 K": [-277, -139, -87, -51], "600 K": [14, -159, -177, -94], "900 K": [98, 62, -163, -132]}}, "conductivity_over_relaxation_time_1e18_per_ohm_m_s": {"300 K": [0.17, 1.3, 5.7, 31], "600 K": [0.6, 0.8, 4.2, 27], "900 K": [2.1, 2.1, 3.6, 23]}, "conductivity_over_relaxation_time_by_axis_1e18_per_ohm_m_s": {"a": {"300 K": [0.27, 1.9, 6.7, 19], "600 K": [0.8, 0.99, 4.3, 18], "900 K": [2.5, 2.4, 3.3, 15]}, "b": {"300 K": [0.03, 0.3, 4.7, 58], "600 K": [0.35, 0.61, 4.9, 49], "900 K": [1.6, 1.7, 4.7, 39]}, "c": {"300 K": [0.2, 1.5, 5.5, 17], "600 K": [0.65, 0.8, 3.5, 15], "900 K": [2.2, 2.1, 2.8, 13]}}, "undoped_seebeck_coefficient_microvolt_per_K": {"300 K": -99, "600 K": -25, "900 K": 9}, "undoped_seebeck_coefficient_with_scattering_by_density_of_states_microvolt_per_K": {"300 K": -158, "600 K": -42, "900 K": 3}, "undoped_seebeck_coefficient_by_axis_microvolt_per_K": {"a": {"300 K": -100, "600 K": 30, "900 K": 92}, "b": {"300 K": -70, "600 K": -282, "900 K": -254}, "c": {"300 K": -103, "600 K": 40, "900 K": 101}}, "undoped_conductivity_over_relaxation_time_1e18_per_ohm_m_s": {"300 K": 0.05, "600 K": 0.6, "900 K": 2.1}, "undoped_conductivity_over_relaxation_time_by_axis_1e18_per_ohm_m_s": {"a": {"300 K": 0.08, "600 K": 0.81, "900 K": 2.6}, "b": {"300 K": 0.01, "600 K": 0.34, "900 K": 1.6}, "c": {"300 K": 0.061, "600 K": 0.66, "900 K": 2.2}}, "undoped_carriers_of_each_sign_per_cm3": {"300 K": 1.9e+17, "600 K": 5.1e+18, "900 K": 2.6e+19}, "fermi_level_above_the_conduction_band_bottom_eV": {"300 K": [-0.02, 0.06, 0.15, 0.26], "600 K": [-0.08, -0.04, 0.08, 0.24], "900 K": [-0.11, -0.09, 0.0, 0.21]}, "conductivity_mass_in_electron_masses": {"300 K": [0.18, 0.23, 0.5, 0.9], "600 K": [0.49, 0.51, 0.67, 1.0], "900 K": [0.86, 0.86, 0.92, 1.2]}, "seebeck_mass_in_electron_masses": {"300 K": [0.23, 0.29, 1.1, 2.6], "600 K": [0.86, 0.91, 1.4, 2.0], "900 K": [1.5, 1.5, 1.6, 1.8]}, "highest_power_factor_over_relaxation_time_1e10_W_per_m_K2_s": {"300 K": 21, "600 K": 37, "900 K": 45}, "doping_at_that_power_factor_per_cm3": {"300 K": 5e+20, "600 K": 6e+20, "900 K": 7e+20}, "seebeck_coefficient_at_that_power_factor_microvolt_per_K": {"300 K": -108, "600 K": -147, "900 K": -164}, "gap_of_these_bands_eV": 0.14}, "structure": {"cell": {"a": 7.853, "b": 17.577, "c": 7.721}, "sites": [["Ba", "4a", 0, 0, 0.25], ["Ba", "8j", 0.2313, 0.3152, 0], ["Sr", "4b", 0.5, 0, 0.25], ["Sn", "8j", 0.2376, 0.6201, 0]], "relaxed_in": "r²SCAN", "starting_structure": "a calculated one from the Alexandria database"}, "ground_state": {"method": "r²SCAN", "program": "dft", "energy_above_hull_meV_per_atom": 66, "magnetic_order": "none"}, "notes_on_the_results": {"notes": ["The undoped crystal's own electrons and holes change the coefficient by 10 μV/K or more up to 10¹⁸ per cm³ at 300 K, up to 10¹⁹ at 600 K and up to 10²⁰ at 900 K, and the second set's often at heavier doping and lower temperature too. Those values, of which some even have their sign reversed, hang on the gap, and on giving electrons and holes the same relaxation time. r²SCAN usually makes a gap too narrow.", "The bands have a gap of 0.14 eV, against a gap of 0.23 eV without spin–orbit coupling. A narrow gap or an overlap can change much with the method, and these results with it.", "Within 0.3 eV of their bottom, the conduction bands have minima at Γ (one valley), at a point near k = (0.4, 1, 0) (2 valleys, 0.14 eV higher), at a point near k = (0, 1, 0.4) (2 valleys, 0.16 eV higher) and at Γ (one valley, 0.24 eV higher). Here k is in the reciprocal axes of the conventional cell. Valleys with a barrier of under 15 meV between them count as one. Where two bands cross, the interpolation can make the crossing look like a valley.", "The sums count the calculated bands' states within 1.2 eV of the band edges, with BoltzTraP2's limit on the Fermi function's argument (fd._FD_XMAX) set to 60. For the second set, our script finds the mean squared velocity at each energy in bins of 0.005 meV, on up to eight randomly shifted k-meshes.", "BoltzTraP2 interpolated the bands from 376 k-points that symmetry leaves distinct, and misses further points near the edges by about 2 meV. The crystal's lattice planes lie up to 8.8 Å apart, so each k-point near a band edge was put on a line of 12 across the zone, at right angles to those planes. As a check, the sums were repeated with lines of half as many, and with a Fourier series that is smoother from one line to the next, and on a coarser mesh of the interpolated bands, each time with other random shifts. That changes the given tables of Seebeck coefficients and conductivities by 4% or less, with a coefficient's size taken as at least 86 μV/K and at most 500.", "The remaining notes are on the crystal's structure and ground state.", "In r²SCAN, a gap as narrow as this crystal's is often half the real one, or less."]}, "run_times": {"this_property": ["r²SCAN+SOC single point with band energies, 4 runs (12 atoms, 32 k-points): from 31 s (bands at 18 k-points) to 98 s (bands at 81 k-points) on 16 vCPUs (Intel Xeon), summing to 3.8 min.", "r²SCAN+SOC single point with band energies (12 atoms, 32 k-points, bands at 245 k-points): 8.6 min on 16 vCPUs (Intel Xeon).", "BoltzTraP2, band interpolation and Boltzmann transport, 4 runs (12 atoms, 17 bands): from 13 s to 42 s (both of those: 376 irreducible k-points) on 4 vCPUs (Intel Xeon), summing to 87 s.", "BoltzTraP2, band interpolation and search for valleys (12 atoms, 17 bands, 137 irreducible k-points): 3 s on 4 vCPUs (Intel Xeon).", "Together these used 3.4 vCPU-hours."]}}